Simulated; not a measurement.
{"formula": "YbNiO3", "space_group": "P2_1/c", "property": "electric field gradients and quadrupole couplings", "method": {"name": "r²SCAN+U (U = 2.4 eV on Ni)", "program": "our DFT code", "known_error": "In our tests on 74 crystals, none a known magnet or with a U, 83 quadrupole couplings lay typically 10% from the measured ones, but small ones can be far off, and in four salts with nearly degenerate d orbitals Fe's Mössbauer splittings were mostly 1.6 to 3 times too large."}, "notes": ["The gradients are for atoms at rest. Vzz is the tensor's principal value of largest size. A coupling is the size of eQVzz/h, for the isotope's tabulated quadrupole moment Q (Stone, IAEA, INDC(NDS)-0833, 2021). A site's number counts its element's sites in the structure's order.", "Spin–orbit coupling is left out, which can move the gradients at and beside Yb. In our tests it moved some heavy elements' by next to nothing, and Bi's in Bi₂Se₃ by over half.", "The gradients are those of the magnetic state, whose order, uneven filling of the orbitals or slight distortion can give a site a gradient or an asymmetry that the structure's symmetry forbids. Where it makes a site's atoms differ, the largest is given. An NQR line leaves out the hyperfine field of that order, which would split it.", "The remaining notes are on the crystal's structure and ground state.", "r²SCAN binds trivalent Yb too weakly, by about 0.6 eV for each Yb atom beyond its usual error, and divalent YbCl₂ by 0.4, in our tests against measurement. It also puts Yb's filled 4f levels too high, which narrows the gap of a compound of divalent Yb or closes it.", "Beside the open 4f shell of trivalent Ce, Eu or Yb, the gap in r²SCAN+U usually opens at the 4f levels, and was 4 to 8 times too narrow in our tests on five oxides.", "r²SCAN+U can choose the wrong magnetic order, or give one to a crystal that really has none."], "caution": "Some of these results are doubtful; see the notes after them.", "structure": {"cell": {"a": 5.139, "b": 5.475, "c": 8.975, "beta": 124.86}, "sites": [["Yb", "4e", 0.2269, 0.0751, 0.7491], ["Ni", "2a", 0, 0, 0], ["Ni", "2d", 0.5, 0, 0.5], ["O", "4e", 0.1451, 0.1899, 0.4459], ["O", "4e", 0.2572, 0.7035, 0.4429], ["O", "4e", 0.3666, 0.0355, 0.2561]], "relaxed_in": "r²SCAN+U (U = 2.4 eV on Ni)", "starting_structure": "a measured one from the Crystallography Open Database"}, "values": {"sites": {"Yb": {"Vzz_1e21_V_per_m2": null}, "Ni1": {"Vzz_1e21_V_per_m2": -1.62, "asymmetry": 0.66, "isotope": "61Ni", "quadrupole_coupling_size_MHz": 6.34, "highest_NQR_line_MHz": 3.39}, "Ni2": {"Vzz_1e21_V_per_m2": 1.12, "asymmetry": 0.78, "isotope": "61Ni", "quadrupole_coupling_size_MHz": 4.38, "highest_NQR_line_MHz": 2.4}, "O1": {"Vzz_1e21_V_per_m2": 11.0, "asymmetry": 0.03, "Vzz_axis": "towards a neighbouring Ni", "isotope": "17O", "quadrupole_coupling_size_MHz": 6.8, "highest_NQR_line_MHz": 2.04}, "O2": {"Vzz_1e21_V_per_m2": 11.4, "asymmetry": 0.03, "Vzz_axis": "towards a neighbouring Ni", "isotope": "17O", "quadrupole_coupling_size_MHz": 7.07, "highest_NQR_line_MHz": 2.12}, "O3": {"Vzz_1e21_V_per_m2": 11.8, "asymmetry": 0.26, "Vzz_axis": "towards a neighbouring Ni", "isotope": "17O", "quadrupole_coupling_size_MHz": 7.28, "highest_NQR_line_MHz": 2.15}}}, "ground_state": {"method": "r²SCAN+U", "program": "our DFT code", "energy_above_hull_meV_per_atom": 5, "magnetic_order": "ferrimagnetic"}, "notes_on_the_results": {"notes": ["In 10²¹ V/m², Vzz comes out as −13.3 (asymmetry 0.84) at Yb. That isn't given as a value, since the f shell may be partly filled, and this calculation can't be relied on for which of its orbitals are filled.", "By Löwdin's projections, O1's p orbital along the axis of Vzz holds 1.50 electrons, and the two across it 1.75 each on average; O2's p orbital along the axis of Vzz holds 1.50 electrons, and the two across it 1.75 each on average; O3's p orbital along the axis of Vzz holds 1.49 electrons, and the two across it 1.76 each on average. These counts move charge from anions to cations, so they compare only between sites with like neighbours, and to about 0.03 electron. In our tests such counts followed large changes of a gradient, but not always those of about 10%.", "The gradient at Ni1 and Ni2 is less sure than the known error says. In our repeats of gradients over 0.3 × 10²¹ V/m² that passed our other checks, our DFT code's and VASP's sizes differed by over a quarter at 17 of 48 sites of Ni and 12 of 44 of Ir, against 4% of all others.", "Where the asymmetry is near 1, Vzz's sign and axis say little.", "The remaining notes are on the crystal's structure and ground state.", "The electrons with a U may settle in several states, and this is the lowest that a search found in this cell."]}, "run_times": {"this_property": ["Our DFT code, r²SCAN+U single point with electric field gradients (20 atoms, 192 k-points, spin-polarised): 3.6 min on 16 vCPUs (AMD EPYC).", "Our DFT code, r²SCAN+U single point (20 atoms, 192 k-points, spin-polarised): 4.3 min on 16 vCPUs (AMD EPYC).", "Together these used 2.1 vCPU-hours."]}}